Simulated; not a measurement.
{"molecule": "TiF(NH2)", "what": "The cross section and rate for the ionisation of amidofluorotitanium by electrons, with its polarisability, in the gas", "formula": "H2FNTi", "ligands": {"NH2": "amido"}, "about": "Each species is calculated as one molecule in vacuum, in its lowest form found. Molecules are chosen to fill series, and some have never been made.", "series": ["The ions of MF(NH2), in the gas", "The ions of Ti(NH2)X, in the gas", "The ions of TiFX, in the gas", "The ions of TiFₙ(NH2), in the gas", "The ions of TiF₂₋ₙ(NH2)ₙ, in the gas"], "method": {"structure": "The lowest form found of the neutral, a triplet, from starts that the learned potential OrbMol-v2 proposed. It was relaxed in ωB97X-D3(BJ), in PySCF.", "cross_section": "The binary-encounter-Bethe (BEB) model of Kim and Rudd (Phys. Rev. A 50, 3954), a formula with no fitted constant, on the binding and kinetic energies of Hartree–Fock orbitals from PySCF 2.15.1. Those are in def2-TZVP. The level with the largest share (99%) of the orbital that ωB97X-D3(BJ)'s ion lacks is moved to ωB97M-V's vertical ionisation energy, as is any that lies above that, and the others keep Hartree–Fock's energies, which are often too deep. The rates depend strongly on those levels, so they're rougher than the peak. It's the total over all the ions that a collision gives, but leaves out excitation followed by autoionisation. Orbitals of like energies are listed together. Atoms beyond Ne have that basis uncontracted, and SBKJC core potentials, after Huo and Kim (Chem. Phys. Lett. 319, 576). Ionisation from those cores is left out.", "on_G₀W₀'s_levels": "The same sum, on ωB97X-D3(BJ)'s orbitals in that basis, with their binding energies from PySCF's G₀W₀ (density-fitted, by analytic continuation), and with no level moved. Each estimates a band of the photoelectron spectrum, without spin–orbit coupling, though beyond about 20 eV a real band often breaks up into satellites. Levels that DFT puts deeper than 40 eV only keep DFT's energies, and are marked so. A level's make-up is Löwdin's, in the free atoms' orbitals. Each spin has levels of its own, which only roughly stand for the ion's multiplets.", "dipole_and_polarisability": "ωB97M-V without its VV10 term, in PySCF, with all electrons in x2c-TZVPPall and diffuse functions. The polarisability is the electronic part alone, from the dipole in small static fields."}, "checks_against_measurements": ["On 1 measured peak cross section of a transition metal's compound, BEB on Hartree–Fock's levels is off by 0.30 Å² (2.0%), but that is too few to judge. BEB on G₀W₀'s levels is off by 9.7%.", "The rates, and the cross sections away from the peak, aren't checked.", "On 23 measured first photoelectron bands of transition metals' compounds (mostly closed shells), G₀W₀ is off by a mean of 0.25 eV (2.6%) and at most 0.7 eV, which passes the limit of 5% that was set beforehand. Their deeper levels aren't checked.", "On 16 measured polarisabilities (of hydrides, halides, three metallocenes and OsO4), ωB97M-V is off by a mean of 0.31 Å³ (3.6%), which passes the limit of 6% that was set beforehand, as do its trends. It had no case like this one, so this counts as unchecked."], "vertical_ionisation_energy_eV": {"ωB97M-V": 7.16, "PBE0-D3(BJ)": 7.21, "r²SCAN-D4": 7.19, "B2GP-PLYP-D3(BJ)": 7.18, "CCSD(T)": 7.2}, "Hartree–Fock_orbitals_[binding_eV,kinetic_eV,electrons]": [[7.9, 44.0, 1, "moved to the ionisation energy"], [10.4, 37.7, 1], [10.7, 39.5, 1], [12.1, 104.5, 1], [14.1, 50.2, 2], [15.9, 79.3, 4], [16.6, 72.7, 2], [17.0, 44.6, 2], [29.5, 50.4, 2], [40.2, 106.9, 2], [47.9, 65.8, 2], [49.1, 64.5, 1], [51.6, 65.4, 3], [78.6, 37.0, 1], [81.4, 37.1, 1], [422.1, 601.9, 2], [713.4, 1013.4, 2]], "BEB_cross_section_Å²": {"8 eV": 0.0982, "10 eV": 0.337, "12 eV": 0.695, "15 eV": 1.34, "20 eV": 2.7, "30 eV": 4.71, "50 eV": 6.47, "70 eV": 7.04, "100 eV": 7.1, "200 eV": 6.02, "500 eV": 3.75, "1000 eV": 2.33}, "its_peak": {"eV": 87, "Å²": 7.14}, "BEB_rate_coefficient_for_Maxwellian_electrons_m³_per_s": {"kT = 2 eV": {"value": 4.2e-16, "with_the_methods'_highest_and_lowest_ionisation_energies": [4.1e-16, 4.2e-16]}, "kT = 3 eV": {"value": 2.2e-15, "with_the_methods'_highest_and_lowest_ionisation_energies": [2.2e-15, 2.2e-15]}, "kT = 5 eV": {"value": 1.1e-14, "with_the_methods'_highest_and_lowest_ionisation_energies": [1.1e-14, 1.1e-14]}, "kT = 10 eV": {"value": 5e-14, "with_the_methods'_highest_and_lowest_ionisation_energies": [5e-14, 5e-14]}}, "on_G₀W₀'s_levels": {"G₀W₀_levels_[binding_eV,kinetic_eV,electrons,make-up]": [[7.1, 50.5, 1, "48% Ti 4s, 44% Ti 3d"], [8.4, 102.9, 1, "92% Ti 3d"], [9.8, 41.5, 2, "88% N 2p"], [12.8, 58.1, 2, "57% N 2p, 24% F 2p"], [13.9, 80.0, 4, "89% F 2p"], [14.4, 78.7, 2, "74% F 2p"], [16.1, 36.5, 2, "62% N 2p, 31% H 1s"], [25.8, 51.2, 2, "62% N 2s, 30% H 1s"], [34.5, 108.6, 2, "90% F 2s"], [42.6, 64.6, 3, "98% Ti 3p", "DFT's"], [44.2, 64.8, 3, "98% Ti 3p", "DFT's"], [67.8, 36.6, 1, "98% Ti 3s", "DFT's"], [69.3, 36.8, 1, "98% Ti 3s", "DFT's"], [391.2, 601.4, 2, "100% N 1s", "DFT's"], [672.1, 1012.9, 2, "100% F 1s", "DFT's"]], "BEB_cross_section_Å²": {"8 eV": 0.093, "10 eV": 0.399, "12 eV": 0.914, "15 eV": 1.78, "20 eV": 3.48, "30 eV": 5.72, "50 eV": 7.67, "70 eV": 8.29, "100 eV": 8.31, "200 eV": 6.99, "500 eV": 4.33, "1000 eV": 2.69}, "its_peak": {"eV": 84, "Å²": 8.38}, "BEB_rate_coefficient_for_Maxwellian_electrons_m³_per_s": {"kT = 2 eV": 5.1e-16, "kT = 3 eV": 2.9e-15, "kT = 5 eV": 1.4e-14, "kT = 10 eV": 6.2e-14}, "agreement": "Its first level, at 7.12 eV, is within 1% of ωB97M-V's vertical ionisation energy. Its peak is 17% above that on Hartree–Fock's levels, and its rate at kT = 3 eV is 27% above theirs."}, "in_ωB97M-V": {"dipole_moment_D": 2.62, "mean_polarisability_Å³": 9.74}, "atoms_in_ωB97X-D3(BJ)_Å": "Ti 0.000 0.000 0.000; F 1.389 -1.109 -0.379; N -1.804 -0.202 0.618; H -2.318 -1.048 0.825; H -2.419 0.584 0.803", "run_times": ["ωB97X-D3(BJ) relaxations of a neutral species, with its vibrations, and its single points in four functionals and with spin–orbit coupling, and its ions at that structure, its Hartree–Fock orbitals and its dipole in small fields, in PySCF (5 atoms): 1,344 s on 4 vCPUs (Intel Xeon).", "ωB97X-D3(BJ) single points of a neutral and its cation, with the neutral's Hartree–Fock orbitals and G0W0 levels, in PySCF (5 atoms): 54 s on 4 vCPUs (Intel Xeon)."]}